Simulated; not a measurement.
{"formula": "La3SnSb", "space_group": "Cmmm", "property": "plasma frequency and Fermi velocity", "method": {"name": "r²SCAN+rVV10", "program": "The DFT code and BoltzTraP2 26.3.1", "known_error": "In our tests on 28 metals, its plasma frequencies missed the measured ones by 13% in the median and were mostly too high, most of all in the magnets Fe and FeSn, at 1.7 and 2.6 times the measured."}, "notes": ["BoltzTraP2 interpolated the bands from 1920 irreducible k-points. The sums over the Fermi surface are at 300 K, without spin–orbit coupling. The plasma frequency is Drude's, unscreened. All electrons are taken to have one mean free path λ, which isn't calculated. Correlations that make electrons heavier are left out."], "structure": {"cell": {"a": 12.107, "b": 12.323, "c": 4.443}, "sites": [["La", "4e", 0.25, 0.25, 0], ["La", "4h", 0.1553, 0, 0.5], ["La", "4j", 0, 0.3464, 0.5], ["Sn", "4g", 0.3536, 0, 0], ["Sb", "4i", 0, 0.1493, 0]], "relaxed_in": "r²SCAN+rVV10", "starting_structure": "a calculated one, made by putting other elements into a structure from the Materials Project or the Crystallography Open Database and relaxing it with the learned potential PET-OMat"}, "values": {"plasma_frequency_eV": 1.24, "rms_fermi_velocity_1e5_m_per_s": 2.48, "resistivity_times_mean_free_path_1e-16_ohm_m2": 87.0, "lowest_plasma_frequency_eV": 1.0, "highest_plasma_frequency_eV": 1.51, "resistivity_times_mean_free_path_along_best_axis_1e-16_ohm_m2": 60.9, "resistivity_times_mean_free_path_along_worst_axis_1e-16_ohm_m2": 128}, "ground_state": {"method": "r²SCAN+rVV10", "program": "dft", "energy_above_hull_meV_per_atom": 21, "magnetic_order": "none"}, "notes_on_the_results": {"notes": ["The plasma frequency is 1.51 eV along c, 1.15 along b and 1.00 along a, with a root mean square of 1.24. On their own k-mesh, these sums have 0.31 states per eV and atom at the Fermi level.", "The resistivity times λ is 60.9 × 10⁻¹⁶ Ω m² along c, 97.7 along b and 128 along a, with a harmonic mean of 87.0."]}, "run_times": {"this_property": ["r²SCAN+rVV10 single point with band energies, 9 runs (10 atoms, 168 k-points): from 12 s (bands at 47 k-points) to 99 s (bands at 1,920 k-points) on 16 vCPUs (AMD EPYC), summing to 5.1 min.", "BoltzTraP2, band interpolation and Boltzmann transport, 5 runs (10 atoms, 7 bands): from 2 s (47 irreducible k-points) to 19 s (1,920 irreducible k-points) on 4 vCPUs, summing to 34 s.", "Together these used 83 vCPU-minutes."]}}